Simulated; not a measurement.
{"formula": "MnTi2GeO6", "space_group": "R3", "property": "electric field gradients and quadrupole couplings", "method": {"name": "r²SCAN+U (U = 1.7 eV on Mn and 1.4 eV on Ti)", "program": "dft", "known_error": "In our tests on 74 crystals, none a known magnet or with a U, 83 quadrupole couplings lay typically 10% from the measured ones, but small ones can be far off, and in four salts with nearly degenerate d orbitals Fe's Mössbauer splittings were mostly 1.6 to 3 times too large."}, "notes": ["The gradients are for atoms at rest. Vzz is the tensor's principal value of largest size. A coupling is the size of eQVzz/h, for the isotope's tabulated quadrupole moment Q (Stone, IAEA, INDC(NDS)-0833, 2021). A site's number counts its element's sites in the structure's order.", "The gradients are those of the magnetic state, whose order, uneven filling of the orbitals or slight distortion can give a site a gradient or an asymmetry that the structure's symmetry forbids. Where it makes a site's atoms differ, the largest is given. An NQR line leaves out the hyperfine field of that order, which would split it.", "The remaining notes are on the crystal's structure and ground state.", "In our tests on oxides, the gap in r²SCAN with a U missed measured ones by 0.5 eV on average, and was about as often too wide as too narrow.", "r²SCAN+U can choose the wrong magnetic order, or give one to a crystal that really has none."], "values": {"sites": {"Mn": {"Vzz_1e21_V_per_m2": -0.31, "asymmetry": 0.01, "Vzz_axis": "along c", "isotope": "55Mn", "quadrupole_coupling_size_MHz": 2.51, "highest_NQR_line_MHz": 0.753}, "Ti1": {"Vzz_1e21_V_per_m2": 3.53, "asymmetry": 0.0, "isotope": "49Ti", "quadrupole_coupling_size_MHz": 21.1, "highest_NQR_line_MHz": 4.52}, "Ti2": {"Vzz_1e21_V_per_m2": 0.99, "asymmetry": 0.0, "isotope": "49Ti", "quadrupole_coupling_size_MHz": 5.89, "highest_NQR_line_MHz": 1.26}, "Ge": {"Vzz_1e21_V_per_m2": -3.1, "asymmetry": 0.0, "isotope": "73Ge", "quadrupole_coupling_size_MHz": 14.7, "highest_NQR_line_MHz": 2.45}, "O1": {"Vzz_1e21_V_per_m2": 4.49, "asymmetry": 0.49, "isotope": "17O", "quadrupole_coupling_size_MHz": 2.78, "highest_NQR_line_MHz": 0.801}, "O2": {"Vzz_1e21_V_per_m2": 2.71, "asymmetry": 0.47, "isotope": "17O", "quadrupole_coupling_size_MHz": 1.68, "highest_NQR_line_MHz": 0.483}}}, "structure": {"cell": {"a": 5.102, "c": 15.577}, "sites": [["Mn", "3a", 0, 0, 0], ["Ti", "3a", 0, 0, 0.2087], ["Ti", "3a", 0, 0, 0.5208], ["Ge", "3a", 0, 0, 0.7392], ["O", "9b", 0.0104, 0.3666, 0.7883], ["O", "9b", 0.0209, 0.6817, 0.2606]], "relaxed_in": "r²SCAN+U (U = 1.7 eV on Mn and 1.4 eV on Ti)", "starting_structure": "a calculated one, made by putting other elements into a structure from the Materials Project or the Crystallography Open Database and relaxing it with the learned potential PET-OMat"}, "ground_state": {"method": "r²SCAN+U", "program": "dft", "energy_above_hull_meV_per_atom": 142, "magnetic_order": "antiferromagnetic"}, "notes_on_the_results": {"notes": ["By Löwdin's projections, Mn's d orbitals hold 5.19 electrons, and dxy + dx²−y² − (dxz + dyz)/2 − dz² is −0.01, with z along the axis of Vzz. These counts move charge from anions to cations, so they compare only between sites with like neighbours, and to about 0.03 electron. A positive imbalance makes Vzz more positive, but uneven p orbitals, which aren't counted, often outweigh it."]}, "run_times": {"this_property": ["r²SCAN+U single point with electric field gradients (20 atoms, 200 k-points, spin-polarised): 39 s on 16 vCPUs (AMD EPYC).", "r²SCAN+U single point (20 atoms, 200 k-points, spin-polarised): 64 s on 16 vCPUs (AMD EPYC).", "Together these used 27 vCPU-minutes."]}}